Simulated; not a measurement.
{"formula": "TcBr3", "space_group": "Pmmn", "property": "band gap and magnetic moments under pressure", "method": {"name": "r²SCAN+rVV10, from cells of slightly less and more volume with the shape and atoms relaxed, at 0 K", "program": "dft", "known_error": "In our tests of r²SCAN on nine mostly stiff crystals without moments, the gap's dE/d ln V was on average 1.0 eV from the measured one and its dE/dP 7 meV per GPa, though a soft crystal's error per GPa can be many times that, and those tests say nothing of a magnet's slopes."}, "notes": ["Its molecules, chains or layers are only weakly bound to one another, so the modulus, and any slope per GPa, is rough.", "The remaining notes are on the crystal's structure and ground state.", "A real form can lie above another if it is made at high pressure or temperature. DFT can also misrank two forms, as r²SCAN puts rutile above anatase, and hcp Co above bcc.", "Without a U, the gap in r²SCAN+rVV10 of a compound with moments on an open d shell can be several times too narrow.", "r²SCAN+rVV10 can choose the wrong magnetic order, or give one to a crystal that really has none."], "caution": "Some of these results are doubtful; see the notes after them.", "values": {"gap_slope_with_pressure_meV_per_GPa": -17.5, "gap_slope_with_log_volume_eV": 0.28, "least_direct_gap_slope_with_log_volume_eV": 0.38, "log_moment_slope_with_log_volume": 0.46, "hydrostatic_bulk_modulus_GPa": 15.9}, "structure": {"origin_choice": 2, "cell": {"a": 6.026, "b": 11.197, "c": 6.47}, "sites": [["Tc", "4f", 0.023, 0.25, 0.242], ["Br", "2a", 0.25, 0.25, 0.9167], ["Br", "2b", 0.25, 0.75, 0.4559], ["Br", "4e", 0.25, 0.0869, 0.404], ["Br", "4e", 0.25, 0.599, 0.9086]], "relaxed_in": "r²SCAN+rVV10", "starting_structure": "a measured one from the Crystallography Open Database"}, "ground_state": {"method": "r²SCAN+rVV10", "program": "dft", "energy_above_hull_meV_per_atom": 31, "band_gap_eV": 0.47, "magnetic_order": "antiferromagnetic"}, "notes_on_the_results": {"notes": ["With 2% less and more volume (steps of 0.02 in ln V), and the shape and atoms relaxed, in the same magnetic order, the pressure changes by +0.35 and −0.29 GPa, which is a bulk modulus of 15.9 GPa. Each 1% of volume changes a by 0.11%, b by 0.44% and c by 0.45%.", "The r²SCAN+rVV10 gap changes by −5 meV when squeezed and by +6 meV when stretched, so dE/d ln V is 0.28 eV and dE/dP is −17.5 meV per GPa.", "The least direct gap changes by −8 meV when squeezed and by +8 meV when stretched, so its dE/d ln V is 0.38 eV and its dE/dP is −24.1 meV per GPa.", "The integral of the spin density's size, which is 0.36 μB per atom, changes by −0.91% when squeezed and by +0.92% when stretched, so d ln m/d ln V is 0.46.", "A slope of under 1 eV in the volume is within the method's error, so even its sign is unsure.", "The remaining notes are on the crystal's structure and ground state.", "Another structure of this formula, one built by analogy with a form of TcCl₃, in space group R-3m, lies 22 meV per atom below the crystal.", "In its magnetic order, a distortion shifts atoms by up to 0.04 Å, which is averaged out in the structure that is given."]}, "run_times": {"this_property": ["r²SCAN+rVV10 relaxation in a fixed cell, 7 runs (32 atoms, 45 k-points, spin-polarised): from 33 s (1 step) to 90 s (5 steps) on 16 vCPUs (AMD EPYC), summing to 7.7 min.", "r²SCAN+rVV10 single point with band energies, 3 runs (32 atoms, 45 k-points, bands at 30 k-points, spin-polarised): 62 to 66 s each on 16 vCPUs (AMD EPYC), summing to 3.2 min.", "Together these used 2.9 vCPU-hours."]}}